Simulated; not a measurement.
{"formula": "CuCrO2", "space_group": "R-3m", "property": "the optical frequencies, with the atoms that move in each", "method": {"name": "lattice dynamics at Γ, starting from the crystal as relaxed in B3LYP", "program": "our DFT code", "run_in": "B3LYP", "as_run": ["Our DFT code calculated the vibrations at Γ by perturbation theory in B3LYP, for the relaxed crystal, in its magnetic order and averaged over that order's domains. The force constants come from a coarser k-mesh than usual, on which soft polar vibrations come out too soft."], "in_general": "The harmonic frequencies at the zone centre of the primitive cell are calculated in the ground state's own method and magnetic order, for a metal or an insulator. They leave out the longitudinal shift, anharmonicity and the rest of the zone, so they can't show that a crystal is stable. Against 15 or more crystals' measurements, r²SCAN's and HSE06's highest frequency was typically 2 or 3% off, more if soft. Our DFT code gives the force constants, or VASP the forces on displaced atoms, from which our own scripts take them. The scripts impose the crystal's symmetry and the acoustic sum rule, and find the modes."}, "notes": ["Our DFT code calculated the vibrations at Γ by perturbation theory in B3LYP, for the relaxed crystal, in its magnetic order and averaged over that order's domains. The force constants come from a coarser k-mesh than usual, on which soft polar vibrations come out too soft."], "values": {"lowest_optical_vibration_at_Γ_in_cm⁻¹": 144, "highest_vibration_at_Γ_without_the_longitudinal_shift_in_cm⁻¹": 694}, "structure": {"cell": {"a": 3.017, "c": 17.16}, "sites": [["Cu", "3a", 0, 0, 0], ["Cr", "3b", 0, 0, 0.5], ["O", "6c", 0, 0, 0.1084]], "relaxed_in": "B3LYP", "starting_structure": "a measured one from the Crystallography Open Database"}, "notes_on_the_results": {"notes": ["Optical vibrations at Γ in cm⁻¹, each with the element that has the largest share of its kinetic energy: 144 (×2, 56% Cu), 369 (52% Cr), 444 (×2, 100% O), 475 (×2, 68% O), 666 (78% O), 694 (100% O). In a polar crystal these are the transverse frequencies.", "Each element's frequency in cm⁻¹, if one of its atoms moved in every primitive cell, all in step, with the other atoms held, as a root mean square over sites and directions: Cu 209, Cr 307 and O 506. That leaves out the forces between an atom and its own copies, the nearest 3.0 Å away, so an atom that moved alone could be far faster. The root mean square of all the frequencies at Γ, with the three acoustic ones as zero, is 403 cm⁻¹."]}, "run_times": {"this_calculation": ["Our DFT code, B3LYP DFPT Γ-point phonons with their ground state (16 atoms, 24 k-points, spin-polarised): 43 min on 16 vCPUs (AMD EPYC)."]}}